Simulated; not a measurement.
{"step": "CHOH* → HCO* + H*", "face": "TiN(100)", "about": "Part of a network of reactions for the thermal atomic layer deposition of TiN on itself. The slab was cut from the crystal at rev-vdW-DF2's lattice (a = 4.230 Å), and is 6.4 Å thick, with its lowest 50% of atoms held and N and Ti outermost. In rev-vdW-DF2 it had the lowest surface energy of 6 endings with the film's own formula, of 6 low-index faces that aren't polar, each in its smallest cell. In rev-vdW-DF2's tests of this slab with Cl, CO and an adatom, a finer k-mesh than the energies' moved an energy of adsorption by up to 0.03 eV (1.4%), a wider cell (where the site was the same) by 0.010 eV (0.5%), and more held layers by 0.12 eV (6.2%), where the percentages are of those energies' mean size. Its low work function can bring the program's warning of density in the vacuum, but 7.5 Å more vacuum moved the energies of NH₃, NH₂ and Br by under 0.001 eV (0.1% of their binding). Vibrations are taken on a rigid slab, so by the reduced mass the stretch of a bond to one of its N, other than H's, can be a quarter or more too low.", "method": "Plane-wave PAW DFT in our DFT code. rev-vdW-DF2 made the structures and vibrations, from starts that learned potentials proposed, and r²SCAN+rVV10, optB88-vdW and RPBE are single points on those structures. optB88-vdW is close kin to rev-vdW-DF2, so their agreement shows little, and RPBE has no dispersion, so it binds large fragments too weakly. A star marks what is adsorbed. Each fragment is alone in its cell on a clean face, where a film that grows is crowded and rough. Energies are electronic, with no zero-point energy unless they say so. The slab is Ti48N48, with its lowest 48 atoms held, in a cell of 1.07 nm² by 22.5 Å, with a dipole correction. Its k-mesh is 2×2 shifted for structures and 3×3 for energies, which are extrapolated from a Gaussian smearing of 0.2 eV. Each energy had a search for lower electronic states. rev-vdW-DF2's also tested for a magnet, and the other methods have spin only where it found one. Wavenumbers are with the slab held still, so by the reduced mass the stretch of a bond to one of its atoms is too low, by up to about half where that atom is much the lighter. Reactants and products are each at their lowest found, and apart, from runs that aren't among those timed here. Atoms count as bonded within 1.22 times the sum of their covalent radii plus 0.1 Å, and hollows of different stacking aren't told apart.", "search": "The learned potential PET-MAD began 18 scans and 40 guesses with the bonds half made, and refined the lowest, which it also tried at 24 other places. Another learned potential climbed from 32 copies of the lowest tops. DFT tried 1 of the lowest paths, and a lower one may exist. Moves between sites and conformers are taken to be faster than the step. One calculator jumped between all these structures, which is the likely cause of any warning on its trajectory's energy.", "known_errors": ["Against 15 barriers of small molecules on Ru, Rh, Ir and NiAl, derived from measurements (three are those of functionals that match molecular beams, one of them RPBE), the mean absolute error was 0.41 eV (46% of the mean size) in rev-vdW-DF2, 0.50 (55%) in r²SCAN+rVV10, 0.35 (39%) in optB88-vdW and 0.16 (18%) in RPBE. On average rev-vdW-DF2 put the 7 from the gas 0.56 eV (77%) too low, the 5 splittings on the surface 0.29 eV (31%) too low and the 3 recombinations 0.28 eV (22%) too high. In rev-vdW-DF2, 29 differences between them of over 0.2 eV (0.87 on average) were 58% off, and 86% had the right sign. So rev-vdW-DF2 missed our pass mark (0.2 eV and 25%, with differences under 50% off and 85% right in sign). RPBE met it. Trends between faces are barely tested. No measured case had a halogen, a precursor or a large ligand, or was on Mo or a silicide.", "A random 162 steps were searched again on PET-MAD alone, about three times as hard and from another seed. In rev-vdW-DF2 its top was over 0.1 eV lower (about 14% of a typical barrier) in 24, and that much higher in 11. Only 10 of the lower ones were converged saddles that lead to the products, and those were at most 0.5 eV lower.", "As a test of the program alone, VASP made r²SCAN+rVV10 single points on the same structures for 1099 steps of smaller fragments without spin. Its barriers differed from our DFT code's by a mean 0.004 eV (0.6% of their mean size), and by at most 0.03."], "outcome": "The top is a saddle that was converged on DFT's forces, with a negative curvature along its mode. DFT relaxations from its two sides gave the structures before and after it. Those could stop at 0.05 eV/Å, so either may be a shelf and no true minimum.", "top_above_the_reactants_eV": {"rev-vdW-DF2": 0.49, "r²SCAN+rVV10": 0.51, "optB88-vdW": 0.55, "RPBE": 0.56, "range": "0.07 eV, 13% of their mean size (0.06 eV without RPBE)"}, "reaction_energy_eV": {"rev-vdW-DF2": -0.05, "r²SCAN+rVV10": -0.12, "optB88-vdW": -0.14, "RPBE": -0.09, "range": "0.09 eV, of values near zero (0.09 eV without RPBE)", "signs": "agree"}, "rates": {"about": "By transition-state theory, at kT/h over the highest in free energy of the top and the two sides, with no tunnelling, diffusion or count of equivalent paths. Where two fragments meet, a constant is per site, and is to be multiplied by both coverages. The adsorbate's atoms vibrate harmonically on a rigid slab, with imaginary modes and those under 50 cm⁻¹ raised to that, which understates the entropy of what is loosely bound.", "°C": [200, 300, 400], "forward": {"rev-vdW-DF2_zero_point_change_to_the_top_eV": -0.13, "rev-vdW-DF2_prefactor_over_the_top_at_300_°C_per_s": "4.0e+12", "log10_rate_constant_per_s": {"rev-vdW-DF2": [8.7, 9.4, 9.9], "r²SCAN+rVV10": [8.6, 9.3, 9.8], "optB88-vdW": [8.1, 8.9, 9.5], "RPBE": [8.0, 8.8, 9.4], "range": [0.7, 0.6, 0.5], "range_without_RPBE": [0.6, 0.5, 0.4]}}, "backward": {"rev-vdW-DF2_zero_point_change_to_the_top_eV": 0.02, "rev-vdW-DF2_prefactor_over_the_top_at_300_°C_per_s": "1.6e+12", "log10_rate_constant_per_s": {"rev-vdW-DF2": [6.2, 7.2, 7.9], "r²SCAN+rVV10": [5.3, 6.5, 7.3], "optB88-vdW": [4.7, 6.0, 6.9], "RPBE": [5.0, 6.3, 7.1], "range": [1.5, 1.2, 1.0], "range_without_RPBE": [1.5, 1.2, 1.0]}}}, "in_rev-vdW-DF2": {"apart": {"CHOH*": "C to 1 N and 1 Ti; O to 1 Ti", "HCO*": "C to 1 N and 1 Ti; O to 1 Ti", "H*": "H to 1 Ti"}, "along_the_path": {"before": {"eV_against_the_top_on_the_structures_mesh": -0.5, "parting_O3–H4_Å": 0.97, "bonded": "C to 1 N and 1 Ti; O to 1 Ti"}, "top": {"eV_against_the_top_on_the_structures_mesh": 0.0, "parting_O3–H4_Å": 1.25, "bonded": "C to 1 N and 2 Ti; O to 1 Ti; H to 1 N and 1 Ti"}, "after": {"eV_against_the_top_on_the_structures_mesh": -0.37, "parting_O3–H4_Å": 1.93, "bonded": "C to 1 N and 2 Ti; O to 1 Ti; H to 1 N"}}, "at_the_top": {"bonds_to_the_slab_Å": {"C1–N(s)": [1.45], "C1–Ti(s)": [2.16, 2.61], "O3–Ti(s)": [2.09], "H4–N(s)": [1.3], "H4–Ti(s)": [2.09]}, "own_bonds_Å": {"C1–H2": 1.1, "C1–O3": 1.43, "O3–H4": 1.25}, "bader_charge_e": -0.14, "bader_charges_e": {"C1": 0.45, "H2": 0.0, "O3": -1.09, "H4": 0.5}, "work_function_eV": {"clean": 3.17, "with_it": 3.51}, "d_band_centre_of_the_bonded_atoms_when_clean_eV": 0.79, "largest_move_of_a_slab_atom_Å": 0.21, "wavenumbers_cm-1": "1311i 286 332 451 493 664 888 957 1246 1321 1422 2904", "structure_Å": "C1 0.00 0.00 1.37; H2 0.72 -0.13 2.20; O3 -1.31 -0.38 1.78; H4 -1.90 0.52 1.15; Ti(s) 0.01 1.61 -0.08; Ti(s) -1.83 -1.17 -0.09; N(s) 0.38 -0.60 0.10; N(s) -2.17 1.11 0.02"}}, "run_times": ["a search for a fragment's poses with the learned potential PET-MAD (100 atoms): 164 s on 16 vCPUs (Intel Xeon).", "a search for a step's saddles with the learned potential PET-MAD (100 atoms): 528 s on 16 vCPUs (Intel Xeon).", "rev-vdW-DF2 search for a saddle and its ends in our DFT code, with the learned potential PET-MAD choosing the steps (100 atoms): 446 s on 16 vCPUs (Intel Xeon).", "rev-vdW-DF2 relaxation of a slab in our DFT code (96 atoms): 72 s on 16 vCPUs (Intel Xeon).", "rev-vdW-DF2 single point on a slab in our DFT code, with a search for lower electronic states, 3 runs (96 to 100 atoms): 50 to 400 s each on 16 vCPUs (AMD EPYC, Intel Xeon).", "r²SCAN+rVV10 single point on a slab in our DFT code, with a search for lower electronic states, 2 runs (96 to 100 atoms): 131 to 179 s each on 16 vCPUs (AMD EPYC).", "optB88-vdW single point on a slab in our DFT code, with a search for lower electronic states, 2 runs (96 to 100 atoms): 105 to 128 s each on 16 vCPUs (Intel Xeon).", "RPBE single point on a slab in our DFT code, with a search for lower electronic states, 2 runs (96 to 100 atoms): 47 to 184 s each on 16 vCPUs (Intel Xeon).", "searches for saddles and their ends with a learned potential, and not DFT (100 atoms): 14 s on one shared H100.", "rev-vdW-DF2 force constants of an adsorbate by finite differences in our DFT code (100 atoms): 1,099 s on 16 vCPUs (Intel Xeon)."]}